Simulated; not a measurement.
{"film": "amorphous In–Zn oxide (In:Zn = 5:1)", "defect": "one added H", "method": "Plane-wave PAW DFT in VASP 6.6.1, with the potentials In_d, Ga_d_GW, Zn, O and H, at 450 eV, in a periodic amorphous cell of about 72 metal atoms, made self-consistent at the one k-point (¼, ¼, ¼). Each run begins with a rough one in PBEsol, which in a charged cell gives a BRMIX warning, as it starts from neutral atoms. Every run is a single point at a structure that r²SCAN relaxed in our DFT code, in a cell that a learned potential had quenched. A defect's structure is a minimum from a search about one site. It needn't be the lowest there, nor its charge the stable one. The cell has one defect for about 100 O, and a uniform background cancels any charge. Its O are matched to the perfect film's by the least movement, which also names any vacant site, and a distance from the defect is from the nearest of that site and its H. r²SCAN and LAK are meta-GGAs, and HSE06 is a screened hybrid. A shift is a core electron's binding energy, as XPS sees it, less its element's mean in the perfect cell. An initial-state shift has no hole, and is that of the depth of r²SCAN's 1s level, for the metals too. A shift with the hole comes from the cost in total energy of taking an electron from one atom's O 1s, In 3d, Ga 2p or Zn 2p shell and out of the cell, while the valence electrons relax, without spin, and the atoms and the other core electrons are held. That cost less the 1s level's depth is set against its mean over eight O, or two atoms of that metal, drawn at random from the perfect cell, and the difference is added to the initial-state shift. A defect's cell is aligned with the perfect one on the levels of the half of the atoms that lie furthest from the defect. The atoms described are any hydroxyl's O, the nearest metal to any H on metal and, where electrons are trapped, the nearby metal or pair of metals whose spheres gain most s electrons in r²SCAN. Beside an H, those must also match the metals that hold the electrons in our DFT code. If that leaves no O or no metal, the most changed one is added, which is that within 4 Å whose 1s level the defect moves most, up or down. In, Ga and Zn count as bonded to O within 2.65, 2.35 and 2.5 Å, and to H within 2.45, 2.2 and 2.25, and H to O within 1.3.", "film's_making": "The film is modelled by 7 cubic, periodic and stoichiometric cells of 174 atoms, with no surface and no hydrogen of their own. A learned potential cooled each from a melt, at 30 K/ps from 1,900 to 700 K, at no pressure. Most compositions were cooled more slowly, but those like this one then tend to crystallise. 1 more of this film's cells was dropped for beginning to crystallise. r²SCAN relaxed the cells to zero pressure, though a cube keeps a shear stress of about 1 GPa, and aged them: it put a vacancy (neutral, and +2) or a proton at each O, or a hydride beside each metal atom, relaxed, undid that and relaxed again, and kept any form that was over 0.04 eV lower with no O–O or metal–metal bond. A wider search can still find lower ones. A sputtered or ALD film isn't made so, and its structure may differ.", "known_errors": "An initial-state shift can have the wrong sign beside a defect: in our first 450 or so defects, r²SCAN's hole added 0.4 to 1.0 eV at a hydroxyl, and took 0.3 to 1.0 eV from a metal with trapped electrons, 0.2 ± 0.1 from a hydride's metal and 0.1 ± 0.2 from an O beside a vacancy. Beside a charged defect that was alone, with no free carriers, the shifts would be roughly 0.2 eV higher for each positive charge and lower for each negative one, which can be 100% of them, and that isn't added. The few drawn atoms leave the zero of the shifts with a hole unsure by about 0.04 eV, or 8% of a shift of 0.5 eV. In five defects' cells, a cutoff of 600 eV or four k-points moved r²SCAN's shifts by at most 0.01 eV, or 2% of their mean size. Between gases, such shifts were within about 5% of those of PySCF with all electrons, though each metal had only two or three gases. No larger cell was tried, and no second code has repeated a film.", "lab_check": "Against hydroxyls' measured O 1s shifts in eight crystalline hydroxides and oxyhydroxides, r²SCAN's were 14% (0.16 eV) off on average, mostly too small, which passes our bar of 25%. LAK's and HSE06's were 12% off. In amorphous InGaZnO₄, ZnGa₂O₄ and ZnAl₂O₄, seven separations of O 1s from a metal's line, less the same in that metal's own oxide, were 92% (0.23 eV) off in r²SCAN, which misses that bar, though the sources themselves scatter by 0.1 to 0.3 eV. The shifts of metal–metal bonds in GaSe and InSe had the right sign and were 33% too small, but are too few for a test. No shift at a vacancy or a hydride was checked.", "series": "XPS shifts: added H atoms in amorphous In–Zn oxide (In:Zn = 5:1)", "cell": {"name": "cell 7, site 167", "atoms_with_no_defect": "In60 Zn12 O102", "side_Å": 13.26, "film's_density_g/cm³": 6.63}, "charge": "+1", "hydrogen_is": "a hydroxyl", "atoms_within_4_Å_of_the_defect_or_described_below,_by_their_numbers_in_this_cell,_xyz_in_Å": "H 174: 0.00 0.00 0.00; O 82: -0.32 0.91 -0.24; O 164: 1.00 -1.30 0.73; In 43: -0.93 1.81 1.58; In 38: 1.37 1.94 -1.22; O 148: -1.81 -1.98 -0.08; O 167: -1.20 -0.16 2.51; In 25: 2.24 0.00 1.71; In 9: -0.73 -2.21 1.77; In 58: -3.03 -0.37 -0.33; O 142: 2.94 1.02 -0.07; O 160: 0.93 1.50 2.65; O 116: 0.50 -2.61 -2.07; O 136: -2.66 0.67 -2.04; In 54: 1.80 -2.90 -0.44; O 88: 0.96 3.44 0.20; O 135: 2.32 0.56 -2.71; O 132: -3.25 1.17 1.12; O 91: -0.14 2.45 -2.79; In 32: 1.41 -1.22 -3.25; In 50: -1.50 -2.90 -1.99; In 41: -2.15 2.60 -2.08", "atoms": [{"line": "O 1s of atom 82", "is": "a hydroxyl's O", "neighbours_(and_how_many_O_each_metal_has)": "In at 2.12 Å (5 O), In at 2.21 Å (6 O); H at 0.993 Å", "from_the_defect_Å": 0.99, "in_the_perfect_film": "In at 2.05 Å (5 O), In at 2.21 Å (6 O), In at 2.21 Å (5 O)", "moved_from_there_Å": 0.63, "initial-state_shift_in_r²SCAN_eV": 0.58, "of_which_the_change_from_the_perfect_film_eV": 0.89, "shift_with_the_hole_eV": {"r²SCAN": 1.23, "LAK": 1.4, "HSE06": 1.24}}, {"line": "In 3d of atom 41", "is": "the most changed metal within 4 Å", "neighbours": "O at 2.00, 2.05, 2.09 and 2.13 Å; nearest metal Zn at 3.16 Å", "from_the_defect_Å": 3.96, "in_the_perfect_film": "O at 2.02, 2.09, 2.10, 2.20 and 2.21 Å; nearest metal Zn at 3.02 Å", "moved_from_there_Å": 0.32, "initial-state_shift_in_r²SCAN_eV": 0.12, "of_which_the_change_from_the_perfect_film_eV": 0.34, "shift_with_the_hole_eV": {"r²SCAN": 0.14, "LAK": 0.13, "HSE06": 0.15}}], "other_atoms_within_4_Å": {"columns": "the atom (and its neighbours), its distance from the defect in Å, its initial-state shift in r²SCAN, and the change in that from the perfect film, in eV", "rows": ["O 164 (In3) 1.79 -0.27 0.26", "In 43 (5 O) 2.58 0.59 0.31", "In 38 (6 O) 2.67 -0.32 -0.05", "O 148 (In3) 2.69 -0.44 0.00", "O 167 (In3Zn) 2.79 -0.22 -0.03", "In 25 (5 O) 2.82 -0.08 0.11", "In 9 (6 O) 2.92 -0.29 0.07", "In 58 (4 O) 3.07 0.00 0.04", "O 142 (In4) 3.11 0.12 0.04", "O 160 (In4) 3.19 0.13 -0.05", "O 116 (In3) 3.37 -0.33 0.01", "O 136 (In3) 3.42 0.07 0.20", "In 54 (6 O) 3.45 -0.33 0.07", "O 88 (In2Zn) 3.57 -0.44 0.11", "O 135 (In4) 3.61 0.20 0.07", "O 132 (In2Zn2) 3.63 0.46 0.13", "O 91 (In3Zn) 3.71 0.17 0.14", "In 32 (5 O) 3.75 -0.07 -0.01", "In 50 (5 O) 3.82 -0.23 -0.01"]}, "initial-state_shifts_in_r²SCAN_of_the_cell's_101_O_other_than_a_hydroxyl's": {"mean_change_from_the_perfect_film_of_the_11_within_4_Å_eV": 0.08, "greatest_eV": {"here": 0.72, "at_the_same_sites_in_the_perfect_film": 0.73}, "number_over_+0.8_eV": {"here": 0, "at_the_same_sites_in_the_perfect_film": 0}}, "rough_addition_to_the_shifts_beside_the_defect_if_it_were_alone,_with_no_background_or_free_carriers,_as_a_point_charge_in_the_film's_calculated_static_permittivity_eV": 0.16, "mean_seconds_for_one_hole_on_16_vCPUs,_with_the_last_two_starting_from_r²SCAN's_orbitals": {"the start in PBEsol": 198, "r²SCAN": 296, "LAK": 428, "HSE06": 1978}, "run_times": ["r²SCAN ground state, with core levels and field gradients, in VASP, 2 runs (174 to 175 atoms): 468 to 536 s each on 16 vCPUs (Intel Xeon).", "single points with a core hole in r²SCAN, then LAK, then HSE06, in VASP, 2 runs (175 atoms): 2,502 to 3,300 s each on 16 vCPUs (Intel Xeon).", "LAK ground state, with core levels and field gradients, in VASP (175 atoms): 827 s on 16 vCPUs (AMD EPYC).", "HSE06 ground state, with core levels and field gradients, in VASP (175 atoms): 2,058 s on 16 vCPUs (AMD EPYC)."]}